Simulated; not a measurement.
{"formula": "CsPO2F2", "space_group": "Pnma", "property": "vacancy", "of": {"defect": "O vacancy", "charge": 0}, "method": {"name": "r²SCAN supercell, relaxed in a fixed cell", "program": "dft", "known_error": "In 25 pure metals the vacancy's energy was 0.3 eV from the measured one on average and up to 1.1 eV off, and O's in twelve oxides 0.8 eV and up to 1.9; no alloy or metallic compound was checked, and of magnetic compounds only two oxides, whose O vacancies were 0.3 and 0.9 eV too high."}, "notes": ["It is in a supercell of 72 atoms that repeats every 10.6 Å.", "In the compound the chemical potential of O is at most its element's, and wherever it is lower, the vacancy costs less by as much.", "Only the neutral defect was calculated, though in a crystal with a gap a charged one may cost less.", "The remaining notes are on the crystal's structure and ground state.", "The gap in r²SCAN is typically 20 to 30% too narrow, by our tests."], "structure": {"cell": {"a": 8.315, "b": 6.882, "c": 8.019}, "sites": [["Cs", "4c", 0.1328, 0.25, 0.1432], ["P", "4c", 0.1197, 0.25, 0.6814], ["O", "8d", 0.1188, 0.0619, 0.7699], ["F", "4c", 0.2643, 0.25, 0.5535], ["F", "4c", 0.4811, 0.25, 0.9528]], "relaxed_in": "r²SCAN", "starting_structure": "a measured one from the Crystallography Open Database"}, "values": {"formation_energy_with_its_atom_put_in_its_element_eV": 3.99, "the_same_with_no_atom_moved_eV": 4.25, "element_as": "O₂ molecules", "change_of_net_moment_muB": 0.0}, "ground_state": {"method": "r²SCAN", "program": "dft", "energy_above_hull_meV_per_atom": 0, "magnetic_order": "none"}, "notes_on_the_results": {"notes": ["Relaxing moves the nearest atom, P, by 0.13 Å inwards.", "The crystal's gap in r²SCAN is 6.16 eV, and the vacancy leaves 2.0 electrons in it, about 1.2 eV above the valence band.", "A learned potential (PET-OMat) gave DFT its first guess, and found no other low minimum by pushing the atoms around this vacancy."]}, "run_times": {"this_property": ["The learned potential PET-OMat, relaxations of a supercell with a vacancy (71 atoms, 1 defect position): 3.8 min on 16 vCPUs (AMD EPYC).", "r²SCAN relaxation in a fixed cell, 2 runs (8 k-points): 35 s (71 atoms, 6 steps) and 36 s (72 atoms, 5 steps) on 16 vCPUs (AMD EPYC).", "r²SCAN single point, 5 runs: from 11 s (24 atoms, 36 k-points) to 37 s (71 atoms, 8 k-points, spin-polarised) on 16 vCPUs (AMD EPYC), summing to 2.2 min.", "r²SCAN single point (24 atoms, 24 k-points): 19 s on 4 vCPUs (AMD EPYC).", "Together these used 1.9 vCPU-hours.", "Its runs, timed or not, include those on the perfect crystal, but not any shared ones behind its element's energy."]}}